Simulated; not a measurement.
{"step": "Ru(CH3)Cp(CO)2* → Ru(CH3)(CO)2* + (Cp)*", "covered_by": "NH*, 12 in the cell, or 7.5 a nm²", "abbreviations": {"Cp": "cyclopentadienyl, C5H5"}, "face": "Ru(0001)", "about": "Part of a network of reactions for the thermal atomic layer deposition of Ru on itself. The slab was cut from the crystal at rev-vdW-DF2's lattice (a = 2.711, c = 4.276 Å), and is 6.4 Å thick, with its lowest 50% of atoms held. In rev-vdW-DF2's tests of this slab with Cl, CO and an adatom, a finer k-mesh than the energies' moved an energy of adsorption by up to 0.01 eV (0.5%), a wider cell (where the site was the same) by 0.01 eV (0.6%), and more held layers by 0.07 eV (3.3%), where the percentages are of those energies' mean size.", "method": "Plane-wave PAW DFT in our DFT code. rev-vdW-DF2 made the structures and vibrations, from starts that learned potentials proposed, and r²SCAN+rVV10, optB88-vdW and RPBE are single points on those structures. optB88-vdW is close kin to rev-vdW-DF2, so their agreement shows little. RPBE has no dispersion, so it binds large fragments too weakly, to the slab and to each other. A star marks what is adsorbed. Energies are electronic, with no zero-point energy unless they say so. PET-MAD ran with D3 dispersion. The slab is Ru100, with its lowest 50 atoms held, in a cell of 1.59 nm² by 25 Å, with a dipole correction. Its k-mesh is 2×2 shifted for structures and 3×3 shifted for energies, which are extrapolated from a Gaussian smearing of 0.2 eV. Each energy had a search for lower electronic states. rev-vdW-DF2's also tested for a magnet, and the other methods have spin only where it found one. In a bond or a structure the slab's atoms are marked (s) and the layer's (l), and z is from the slab's highest atom under the layer alone. Atoms count as bonded within 1.22 times the sum of their covalent radii plus 0.1 Å, and hollows of different stacking aren't told apart. Wavenumbers are with the slab held still, so by the reduced mass the stretch of a bond to one of its atoms is too low, by up to about half where that atom is much the lighter. The layer is held still too, so the stretch of a heavy atom's bond to one of its light atoms can be several times too low. The layer's copies are spectators, and whatever the equation names is added to them. Every structure has that same count, which stay whole on the slab but are arranged anew, and its energy is taken against the layer alone, as its own search arranged it, which needn't be the lowest way. What is added can squeeze the spectators into the rest of a small cell, which can cost more than on a wide face at this coverage. Only a metal atom that is added, bare or in a complex, may bond to spectators, and not if one of its ligands is their like. Any other bond to one counts as another species, and so as another step. Whether such a layer would form, or last at a process's temperature, isn't tested here. Each reactant and product is at its lowest found, in a cell of its own with the whole layer. But Ru(CH3)Cp(CO)2* was sought by landing the free molecule, so a lower form may lie behind a barrier. A path may pass through such a form, and the values still count from the given one.", "the_layer_alone_in_rev-vdW-DF2": {"copies_by_their_bonds": {"N to 3 Ru": 12}}, "search": "The learned potential PET-MAD began 32 scans, tried tops in 176 further arrangements of the spectators, and refined the lowest. DFT tried 3 of its lowest paths, and a lower one may exist. Moves between sites, of the spectators too, are taken to be faster than the step.", "known_errors": ["Against 15 barriers of small molecules on Ru, Rh, Ir and NiAl, derived from measurements (three are those of functionals that match molecular beams, one of them RPBE), the mean absolute error was 0.41 eV (46% of the mean size) in rev-vdW-DF2, 0.50 (55%) in r²SCAN+rVV10, 0.35 (39%) in optB88-vdW and 0.16 (18%) in RPBE. On average rev-vdW-DF2 put the 7 from the gas 0.56 eV (77%) too low, the 5 splittings on the surface 0.29 eV (31%) too low and the 3 recombinations 0.28 eV (22%) too high. In rev-vdW-DF2, 29 differences between them of over 0.2 eV (0.87 on average) were 58% off, and 86% had the right sign. So rev-vdW-DF2 missed our pass mark (0.2 eV and 25%, with differences under 50% off and 85% right in sign). RPBE met it. Trends between faces are barely tested. No measured case had a halogen, a precursor or a large ligand, or was on Mo or a silicide.", "In all 26 whole reactions that were checked against tabulated enthalpies (of metal halides, carbonyls and RuO₄), all four methods put the way from the gaseous precursor to the film too far uphill, by a mean 1.6 to 1.9 eV a molecule (47% to 57% of the mean size). Their spread doesn't show this error, and how it's shared among the steps is unknown.", "That check is of clean faces. Among spectators only two values were checked, water's binding among O on Ru and CO's barrier to burning among O on Rh (with 0.44 of a layer, against the measured 0.5), and the mean absolute error was 0.18 eV (20% of the mean size) in rev-vdW-DF2, 0.33 (37%) in r²SCAN+rVV10, 0.18 (21%) in optB88-vdW and 0.27 (30%) in RPBE. These are too few for a pass.", "A lower arrangement may exist. A fragment that is no step's reactant has seldom had such a start.", "Of 161 random states and tops on covered faces, a search twice as long from another seed found one lower by over 0.1 eV for 29 (18%), by 1.12 eV at most, and only a higher one for 25. It found one for 1 of the 2 that had none.", "In 14 random cases with no spin in the narrower cells, VASP's r²SCAN+rVV10 gave the saddles' heights over their two ends within 0.008 eV of this program's on average (1.0% of their mean size), and 0.04 eV at worst."], "outcome": "The top is a saddle that was converged on DFT's forces, with a negative curvature along its mode. DFT relaxations from its two sides gave the structures before and after it. Those could stop at 0.05 eV/Å, so either may be a shelf and no true minimum. It's the highest point of a path of several stages, not all of which DFT followed. The Ru–C distance is already 2.59 Å in the minimum before this saddle, which is past what counts as a bond. ", "top_above_the_reactants_eV": {"covered": {"r²SCAN+rVV10": 1.83, "optB88-vdW": 1.71, "RPBE": 2.03}, "clean": {"r²SCAN+rVV10": 0.82, "optB88-vdW": 0.68, "RPBE": 0.8}}, "top_above_the_free_molecule_eV": {"covered": {"r²SCAN+rVV10": -0.95, "optB88-vdW": -0.31, "RPBE": 2.72, "signs": "differ, but only by RPBE's"}, "clean": {"r²SCAN+rVV10": -2.52, "optB88-vdW": -1.97, "RPBE": 0.38}}, "rise_of_the_top_from_the_clean_face_eV": {"r²SCAN+rVV10": 1.57, "RPBE": 2.34, "signs": "agree"}, "entrance": "PET-MAD pressed the molecule through the layer onto the slab and lifted it off in several ways, and DFT relaxed only the highest point of the lowest one or two, with the height of its centre held and springs that keep its bonds from stretching far, which can raise it. A point whose layer then moved by over 0.8 Å is passed over, so the easiest way in may be lower. It lay 3.6 Å from the slab, and at -0.31 eV against the free molecule in rev-vdW-DF2. So no clear barrier over the gas was seen, but the potential may hide one further in.", "rates": {"about": "By transition-state theory, at kT/h over the highest in free energy of the top and the two sides, with no tunnelling, diffusion or count of equivalent paths. Where two fragments meet, a constant is per site, and is to be multiplied by both coverages. The adsorbate's atoms vibrate harmonically on a rigid slab, with imaginary modes and those under 50 cm⁻¹ raised to that, which understates the entropy of what is loosely bound. They leave out the layer's own vibrations and the entropy of its arrangements. The products apart have no energy here, so no rise to them is counted.", "°C": [200, 300, 400], "forward": {"rev-vdW-DF2_zero_point_change_to_the_top_eV": -0.13, "rev-vdW-DF2_prefactor_over_the_top_at_300_°C_per_s": "4.7e+12", "log10_rate_constant_per_s": {"rev-vdW-DF2": [-4.5, -1.5, 0.7], "r²SCAN+rVV10": [-5.5, -2.3, 0.0], "optB88-vdW": [-4.2, -1.2, 0.9], "RPBE": [-7.7, -4.1, -1.5], "range": [3.5, 2.9, 2.4], "range_without_RPBE": [1.3, 1.1, 0.9]}}, "from_the_gas": {"about": "Of an ideal gas that is trapped at every collision, and then either leaves or takes this step, on 15 sites a nm². It assumes a free way to where the path begins, which may be a ready hole in the layer, so the real chance may be orders of magnitude lower.", "collisions_per_site_and_s_at_10_Pa": [5200.0, 4800.0, 4400.0], "log10_chance_per_collision_if_the_way_in_is_free": {"rev-vdW-DF2": [-0.8, -1.7, -2.3], "r²SCAN+rVV10": [0.0, 0.0, 0.0], "optB88-vdW": [-2.1, -2.7, -3.2], "RPBE": [-34.3, -29.4, -25.9], "range": [34.3, 29.4, 25.9], "range_without_RPBE": [2.1, 2.7, 3.2]}}}, "in_rev-vdW-DF2": {"apart": {"Ru(CH3)Cp(CO)2*": "Ru to 3 Ru; C to 3 Ru (×2); O to 1 Ru (×2)"}, "along_the_path": {"before": {"eV_against_the_top_on_the_structures_mesh": -0.62, "parting_Ru1–C6_Å": 2.59, "bonded": "Ru to 4 Ru; C to 1 Ru (×4); C to 3 Ru; H to 1 Ru"}, "top": {"eV_against_the_top_on_the_structures_mesh": 0.0, "parting_Ru1–C6_Å": 3.27, "bonded": "Ru to 3 Ru; C to 1 Ru (×3); C to 2 Ru (×2); H to 1 Ru"}, "after": {"eV_against_the_top_on_the_structures_mesh": -0.06, "parting_Ru1–C6_Å": 3.39, "bonded": "Ru to 3 Ru; C to 1 Ru (×4); C to 2 Ru; H to 1 Ru"}}, "at_the_top": {"bonds_to_the_slab_Å": {"Ru1–Ru(s)": [2.47, 2.64, 2.77], "C8–Ru(s)": [2.44], "C10–Ru(s)": [2.24, 2.49], "H11–Ru(s)": [1.92], "C12–Ru(s)": [2.41], "C16–Ru(s)": [2.12, 2.48], "C18–Ru(s)": [1.98]}, "own_bonds_Å": {"Ru1–C2": 2.09, "C6–C8": 1.43, "C8–C10": 1.45, "C10–H11": 1.15, "C10–C12": 1.46, "C6–C14": 1.39, "C12–C14": 1.42, "Ru1–C16": 2.0, "C16–O17": 1.21, "Ru1–C18": 2.02, "C18–O19": 1.21}, "bader_charge_e": -1.14, "bader_charges_e": {"Ru1": 0.52, "C2": -0.24, "C6": -0.05, "C8": -0.12, "C10": -0.22, "C12": -0.13, "C14": -0.02, "C16": 0.6, "O17": -1.13, "C18": 0.63, "O19": -1.13}, "work_function_eV": {"the_layer_alone": 3.21, "with_it": 3.71}, "wavenumbers_cm-1": "137i 74 96 103 118 135 139 154 169 173 180 196 213 234 245 252 288 329 357 405 446 469 505 568 584 610 641 660 694 774 800 807 868 904 948 1022 1047 1094 1105 1113 1163 1276 1318 1370 1385 1394 1439 1596 1654 2415 2864 2958 2987 3090 3128 3146 3159", "to_the_nearest_spectators_Å": ["O19–H(l) 2.18", "H13–N(l) 2.29", "O17–N(l) 2.78"], "structure_Å": "Ru1 0.00 0.00 2.01; C2 0.66 -1.11 3.66; H3 0.91 -2.16 3.47; H4 -0.13 -1.07 4.43; H5 1.56 -0.57 4.04; C6 -2.83 1.08 3.24; H7 -2.01 1.32 3.92; C8 -3.40 1.99 2.30; H9 -3.26 3.07 2.34; C10 -4.55 1.33 1.72; H11 -5.55 1.92 1.73; C12 -4.58 -0.02 2.26; H13 -5.49 -0.62 2.30; C14 -3.55 -0.10 3.23; H15 -3.36 -0.97 3.86; C16 -1.29 -1.52 1.80; O17 -1.83 -2.23 2.61; C18 -0.32 1.99 1.93; O19 -0.29 2.69 2.91; Ru(s) 1.26 -0.50 -0.05; Ru(s) -0.22 1.84 -0.04; Ru(s) -1.56 -0.53 -0.05; Ru(s) -2.93 1.91 -0.09; Ru(s) -5.60 1.88 -0.19; Ru(s) -4.24 -0.47 -0.08; Ru(s) -0.21 -2.78 -0.05; H(l) -0.23 4.73 2.17; N(l) -6.95 -1.99 1.18; N(l) -2.96 -4.31 1.15"}}, "notes": ["On the clean face, the reactants are still whole on both sides of the saddle, so it only changes how they're bound.", "The two faces' tops are bound in unlike ways, so their difference includes a change of path.", "In RPBE the reactant lies above the free molecule at this structure, so barriers and rates from that state mean little there."], "doubts": ["Some of these results are doubtful; see the notes after them."], "notes_on_the_results": {"doubts": ["On PET-MAD 16 of 112 starts of Ru(CH3)Cp(CO)2* on the clean face broke up, so it may split as it lands. Its state is only the lowest that stayed whole."]}, "run_times": ["a search for a fragment's layers with the learned potential PET-MAD (162 atoms): 2,599 s on 16 vCPUs (AMD EPYC).", "anneals by molecular dynamics, and relaxations with a learned potential, and not DFT (124 atoms): 93 s on one shared H100.", "relaxations with a learned potential, and not DFT (124 atoms): 1 s on one shared H100.", "rev-vdW-DF2 relaxation of a slab in our DFT code, 4 runs (124 atoms): 105 to 121 s each on 16 vCPUs (AMD EPYC).", "rev-vdW-DF2 single point on a slab in our DFT code, with a search for lower electronic states, 4 runs (124 to 143 atoms): 83 to 1,520 s each on 16 vCPUs (AMD EPYC, Intel Xeon).", "a search for a fragment's poses with the learned potential PET-MAD (119 atoms): 1,992 s on 16 vCPUs (Intel Xeon).", "a search for a step's saddles with the learned potential PET-MAD, 3 runs (119 to 143 atoms): 4,198 to 8,453 s each on 16 vCPUs (AMD EPYC, Intel Xeon).", "a search for a fragment's poses among spectators with the learned potential PET-MAD (143 atoms): 1,631 s on 16 vCPUs (AMD EPYC).", "rev-vdW-DF2 search for a saddle and its ends in our DFT code, with the learned potential PET-MAD choosing the steps, 4 runs (143 atoms): 3,134 to 22,803 s each on 16 vCPUs (Intel Xeon).", "r²SCAN+rVV10 single point on a slab in our DFT code, with a search for lower electronic states, 2 runs (124 to 143 atoms): 439 to 766 s each on 16 vCPUs (AMD EPYC, Intel Xeon).", "optB88-vdW single point on a slab in our DFT code, with a search for lower electronic states, 2 runs (124 to 143 atoms): 150 to 163 s each on 16 vCPUs (AMD EPYC).", "RPBE single point on a slab in our DFT code, with a search for lower electronic states, 2 runs (124 to 143 atoms): 127 to 128 s each on 16 vCPUs (AMD EPYC).", "rev-vdW-DF2 force constants of an adsorbate by finite differences in our DFT code, 4 runs (143 atoms): 1,193 to 1,620 s each on 16 vCPUs (AMD EPYC, Intel Xeon)."]}